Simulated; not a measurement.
{"formula": "HfAuIn", "space_group": "F-43m", "property": "band gap under pressure", "method": {"name": "r²SCAN, from cells of slightly less and more volume with the shape and atoms relaxed, at 0 K", "program": "dft", "known_error": "In our tests of r²SCAN on nine mostly stiff crystals without moments, the gap's dE/d ln V was on average 1.0 eV from the measured one and its dE/dP 7 meV per GPa, though a soft crystal's error per GPa can be many times that."}, "notes": ["The slopes leave out spin–orbit coupling, which can change them.", "The remaining notes are on the crystal's structure and ground state.", "In an intermetallic compound, boride, carbide or silicide of a transition metal, the gap in r²SCAN can be too wide as well as too narrow."], "caution": "Some of these results are doubtful; see the notes after them.", "values": {"gap_slope_with_pressure_meV_per_GPa": 5.0, "gap_slope_with_log_volume_eV": -0.63, "least_direct_gap_slope_with_log_volume_eV": -0.57, "hydrostatic_bulk_modulus_GPa": 125}, "structure": {"cell": {"a": 6.43}, "sites": [["Hf", "4a", 0, 0, 0], ["Au", "4c", 0.25, 0.25, 0.25], ["In", "4b", 0.5, 0.5, 0.5]], "relaxed_in": "r²SCAN", "starting_structure": "a calculated one from the Alexandria database"}, "ground_state": {"method": "r²SCAN", "program": "dft", "energy_above_hull_meV_per_atom": 0, "band_gap_eV": 0.51, "band_gap_with_spin_orbit_eV": 0.42, "magnetic_order": "none"}, "notes_on_the_results": {"notes": ["With 2% less and more volume (steps of 0.02 in ln V), and the shape and atoms relaxed, the pressure changes by +2.62 and −2.39 GPa, which is a bulk modulus of 125 GPa.", "The r²SCAN gap changes by +13 meV when squeezed and by −13 meV when stretched, so dE/d ln V is −0.63 eV and dE/dP is 5.0 meV per GPa.", "The least direct gap changes by +11 meV when squeezed and by −12 meV when stretched, so its dE/d ln V is −0.57 eV and its dE/dP is 4.6 meV per GPa.", "A slope of under 1 eV in the volume is within the method's error, so even its sign is unsure."]}, "run_times": {"this_property": ["r²SCAN relaxation in a fixed cell, 3 runs (3 atoms, 8×8×8 k-mesh, 1 step): 7 to 8 s each on 4 vCPUs (AMD EPYC), summing to 23 s.", "r²SCAN single point with band energies, 3 runs (3 atoms, 7×7×7 k-mesh, bands at 32 k-points): 6 to 9 s each on 4 vCPUs (AMD EPYC), summing to 21 s.", "Together these used 2.9 vCPU-minutes."]}}